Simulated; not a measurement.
{"formula": "Sr2InVO6", "space_group": "Fm-3m", "property": "band gap under pressure", "method": {"name": "r²SCAN, from cells of slightly less and more volume with the shape and atoms relaxed, at 0 K", "program": "dft", "known_error": "In our tests of r²SCAN on nine mostly stiff crystals without moments, the gap's dE/d ln V was on average 1.0 eV from the measured one and its dE/dP 7 meV per GPa, though a soft crystal's error per GPa can be many times that."}, "notes": ["The remaining notes are on the crystal's structure and ground state.", "The gap in r²SCAN is typically 20 to 30% too narrow, by our tests."], "structure": {"cell": {"a": 7.96}, "sites": [["Sr", "8c", 0.25, 0.25, 0.25], ["In", "4a", 0, 0, 0], ["V", "4b", 0.5, 0.5, 0.5], ["O", "24e", 0.2654, 0, 0]], "relaxed_in": "r²SCAN", "starting_structure": "a calculated one from the Materials Project"}, "values": {"gap_slope_with_pressure_meV_per_GPa": 15.3, "gap_slope_with_log_volume_eV": -2.56, "least_direct_gap_slope_with_log_volume_eV": -2.7, "hydrostatic_bulk_modulus_GPa": 168}, "ground_state": {"method": "r²SCAN", "program": "dft", "energy_above_hull_meV_per_atom": 129, "band_gap_eV": 1.97, "magnetic_order": "none"}, "notes_on_the_results": {"notes": ["With 2% less and more volume (steps of 0.02 in ln V), and the shape and atoms relaxed, the pressure changes by +3.50 and −3.20 GPa, which is a bulk modulus of 168 GPa.", "The r²SCAN gap changes by +52 meV when squeezed and by −50 meV when stretched, so dE/d ln V is −2.56 eV and dE/dP is 15.3 meV per GPa.", "The least direct gap changes by +55 meV when squeezed and by −53 meV when stretched, so its dE/d ln V is −2.70 eV and its dE/dP is 16.1 meV per GPa."]}, "run_times": {"this_property": ["r²SCAN relaxation in a fixed cell, 3 runs (10 atoms, 7×7×7 k-mesh): from 11 s (2 steps) to 14 s (3 steps) on 4 vCPUs (Intel Xeon), summing to 39 s.", "r²SCAN single point with band energies, 3 runs (10 atoms, 4×4×4 k-mesh): from 7 s (bands at 21 k-points) to 8 s (bands at 23 k-points) on 4 vCPUs (Intel Xeon), summing to 22 s.", "Together these used 4.1 vCPU-minutes."]}}